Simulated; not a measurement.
{"formula": "SnGe", "space_group": "F-43m", "property": "core-level binding energy in X-ray photoemission", "of": {"line": "Ge 3d5/2"}, "method": {"name": "HSE06 without the valence electrons' spin–orbit coupling, with a core electron taken out of one atom in a supercell of 32 atoms, and the valence electrons relaxed (ΔSCF)", "program": "The DFT code for the core holes in HSE06, with its own PAW data, and the DFT code for the rest", "known_error": "In our tests without moments, this calculation in HSE06 put 15 measured lines of elements past Ti too low by 0.4 to 2.8 eV, so only differences between one element's crystals should be set against measurements. None of those tests took the electron out of a crystal that is treated as having no gap, as is done here."}, "notes": ["The energies are the calculation's own, with no measured line to set their scale. In the supercell, the DFT code's search for a lower state of the electrons was off. Satellites, vibrations and surfaces are left out.", "The remaining notes are on the crystal's structure and ground state.", "r²SCAN puts grey tin, the reference for Sn, about 0.1 eV per atom too far below white tin, the metal (against the real difference in Mehl et al., arXiv:2010.07168). So a metal's formation energy can be about 0.1 eV too high for each Sn atom, as our fit to measured intermetallics also finds, with a wide scatter. That changes its energy above the hull only where elemental Sn is a competing phase."], "caution": "The crystal's structure or ground state is in some doubt; see the notes after the results.", "values": {"binding_energy_from_the_fermi_level_eV": 28.76, "counted_from": "the Fermi level"}, "structure": {"cell": {"a": 6.129}, "sites": [["Sn", "4a", 0, 0, 0], ["Ge", "4c", 0.25, 0.25, 0.25]], "relaxed_in": "r²SCAN", "starting_structure": "a calculated one from the Alexandria database"}, "ground_state": {"method": "r²SCAN", "program": "dft", "energy_above_hull_meV_per_atom": 30, "magnetic_order": "none"}, "notes_on_the_results": {"notes": ["The same calculation in plain r²SCAN gives 29.69 eV. Part of that difference is the core's own, and alike in all of the element's crystals.", "In rigid bands the hole's electron would lie 0.69 eV above the Fermi level on average, so it was taken out of the supercell. The charged supercell's potential is aligned by the far atoms, with no other correction for its images. The crystal may not screen that charge fully, which would leave the energy a little too low. We haven't tested the supercell's size in HSE06.", "The DFT code warns that the energy may depend on the supercell's size.", "The remaining notes are on the crystal's structure and ground state.", "Only estimates put some other structures of this formula higher, so one may still be lower. They rest partly on a stored DFT result in the DFT code's r²SCAN+rVV10, shifted by a fit to the scale of the DFT code's r²SCAN, and partly on a structure that a learned potential relaxed, and DFT didn't.", "The ground state's bands, in r²SCAN, touch or overlap only slightly, and that functional can close a real gap."]}, "run_times": {"this_property": ["HSE06 single point (2 atoms, 432 k-points): 11 s on 16 vCPUs (AMD EPYC).", "r²SCAN single point (2 atoms, 432 k-points): 5 s on 4 vCPUs (AMD EPYC).", "HSE06 ΔSCF core-level binding energy from a ground state and a spin-polarised core-hole run (32 atoms, 3×3×3 k-mesh): 4.4 min on 16 vCPUs (Intel Xeon).", "r²SCAN ΔSCF core-level binding energy from a ground state and a spin-polarised core-hole run (32 atoms, 3×3×3 k-mesh): 88 s on 16 vCPUs (Intel Xeon).", "Together these used 97 vCPU-minutes."]}}